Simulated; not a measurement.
{"formula": "RbCdZrF7", "space_group": "Cmcm", "property": "relaxed structure and formation energy", "method": {"name": "r²SCAN", "program": "dft", "known_error": "On oxides and halides in our tests, it missed measured formation enthalpies by 0.07 eV per atom and volumes by 1% on average. Its competing phases and elements may have used one too. Put on one zero, their energies agreed within 0.13 meV per atom in nine of ten, but about one magnetic run in fifty ended in another state."}, "notes": ["A learned potential took the relaxation's first steps, and DFT finished it. No distortion of lower symmetry was looked for, except any that an order of spins or orbitals brings, so the crystal may be unstable against one.", "The hull is built from a list of measured and predicted phases of these elements, in the same method. Most of those were relaxed by a learned potential and then loosely by DFT, which in a few left the potential's cell as it was.", "In our tests the cohesive energies of 22 transition metals missed by 0.4 eV per atom on average, and a compound carries its elements' errors in proportion.", "A label such as F1 counts that element's sites, in the structure's order.", "The formation energy is relative to bcc Rb, hcp Cd, ω-Zr (lower in r²SCAN than its usual form) and F₂ molecules.", "Our list of phases has no other structure of this formula, so none was compared.", "The gap of a halide in r²SCAN is typically 25 to 35% too narrow, by our tests."], "values": {"formation_energy_eV_per_atom": -3.435, "energy_above_hull_meV_per_atom": 2, "cohesive_energy_eV_per_atom": 4.8, "band_gap_eV": 6.13, "gap_is_direct": true, "least_direct_gap_eV": 6.13, "density_g_per_cm3": 4.35, "volume_Å3_per_atom": 16.13, "magnetic_order": "none", "dimensions_of_bonding": 3, "is_polar": false, "nearest_neighbours_Å": {"Zr–F": 2.02, "Cd–F": 2.24, "Rb–F": 2.96}, "neighbours": {"Rb": "10 F (4 at 2.96, 4 at 3.00 and 2 at 3.27 Å)", "Cd": "7 F (1 at 2.24, 4 at 2.25 and 2 at 2.31 Å) [CdF₇ pentagonal bipyramid]", "Zr": "7 F at 2.02 to 2.11 Å [ZrF₇ pentagonal bipyramid]", "F1": "1 Zr at 2.04 Å and 1 Cd at 2.24 Å (Zr–F–Cd 180°)", "F2": "1 Zr at 2.02 Å, 1 Cd at 2.25 Å (Zr–F–Cd 173°) and 1 Rb at 3.27 Å", "F3 and F4": "1 Zr at 2.10 to 2.11 Å, 1 Cd at 2.25 to 2.31 Å (Zr–F–Cd 111 to 113°) and 2 Rb at 2.96 to 3.00 Å"}, "shortest_distances_of_other_pairs_Å": {"Cd–Zr": 3.64}, "lowest_mixture_of_other_formulas": [{"formula": "RbZrF5", "space_group": "P-1", "share_of_atoms": 0.7, "formation_energy_eV_per_atom": -3.841, "structure_is_from": "the Materials Project"}, {"formula": "CdF2", "space_group": "Fm-3m", "share_of_atoms": 0.3, "formation_energy_eV_per_atom": -2.495, "structure_is_from": "the Materials Project"}], "energy_above_that_mixture_meV_per_atom": 2}, "structure": {"cell": {"a": 6.825, "b": 11.088, "c": 8.524}, "sites": [["Rb", "4a", 0, 0, 0], ["Cd", "4c", 0, 0.3082, 0.25], ["Zr", "4c", 0, 0.6939, 0.25], ["F", "4c", 0, 0.51, 0.25], ["F", "8f", 0, 0.2948, 0.5132], ["F", "8g", 0.1775, 0.8498, 0.25], ["F", "8g", 0.2047, 0.1419, 0.25]], "relaxed_in": "r²SCAN", "before_relaxation": {"source": "a calculated one from the Materials Project", "space_group": "Cmcm", "cell": {"a": 6.94, "b": 11.32, "c": 8.67}, "sites": [["Rb", "4a", 0, 0, 0], ["Cd", "4c", 0, 0.3086, 0.25], ["Zr", "4c", 0, 0.6932, 0.25], ["F", "4c", 0, 0.5105, 0.25], ["F", "8f", 0, 0.2964, 0.5139], ["F", "8g", 0.177, 0.8483, 0.25], ["F", "8g", 0.2053, 0.1421, 0.25]]}}, "notes_on_the_results": {"notes": ["Through its 7 F, Cd shares edges with 2 Zr, and corners with 3 Zr. Through its 7 F, Zr shares edges with 2 Cd, and corners with 3 Cd. That count leaves out Rb.", "The relaxed crystal is itself among the listed phases, one from the Materials Project, and the Materials Project or the COD lists a sample in its space group.", "No moments survive from a start with parallel spins.", "The band gap is direct, at Γ."]}, "run_times": {"relaxation_and_ground_state": ["r²SCAN single point, 2 runs (20 atoms): 28 s (36 k-points, spin-polarised) and 38 s (144 k-points) on 4 vCPUs (AMD EPYC).", "r²SCAN relaxation (20 atoms, 36 k-points, 5 steps): 8 s on 16 vCPUs (AMD EPYC).", "r²SCAN single point with band energies (20 atoms, 36 k-points, bands at 47 k-points): 11 s on 16 vCPUs (AMD EPYC).", "r²SCAN single point with band energies (20 atoms, 36 k-points, bands at 4 k-points): 18 s on 4 vCPUs (AMD EPYC).", "Together these used 11 vCPU-minutes."]}}